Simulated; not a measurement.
{"formula": "Re3Se4Br", "space_group": "P2_1/c", "property": "orbital make-up of the electronic states", "method": {"name": "r²SCAN, with Löwdin's projections of the states", "program": "our DFT code", "known_error": "In our tests on 61 crystals, our DFT code and VASP agreed within 0.05 eV on a centre and 1 point on a share nine times in ten, but another choice of orbitals often changes a share by 10 to 60% of itself, and typically moves a centre by 0.1 eV, or by 0.3 for an early metal's d and 0.7 for a metal's p."}, "notes": ["Our DFT code projects the states on free atoms' orbitals, made orthogonal by Löwdin's method, and our own script averages over energy, so counts and shares are approximate.", "A shell's centre is the mean energy of the middle 80% of its filled states, over all its element's atoms, and its marks are the means around their 10% and 90% points. Its count includes its share of the bonds, so a formally empty shell has one too.", "Energies are from the valence-band top, and states are counted down to −12 eV, or −17 for Se 4p and Br 4p. A shell may have gaps between its marks, so its centre is a mean and needn't be a level. Weight in a distant band can pull a mark far out, and the centre too.", "The shares of the highest filled and the lowest empty state are means over any states that are degenerate with them. Those within 0.3 eV can differ, since a flatter band nearby can outweigh that state.", "The rest of the states lies in shells that aren't named, such as most elements' outer s, or in no orbital, as between the atoms. Most metals' empty p shells aren't projected on, so their neighbours' counts and shares take in part of that weight.", "These states are calculated without spin–orbit coupling, which would split Br 4p, Re 5d and Se 4p.", "The remaining notes are on the crystal's structure and ground state.", "The gap in r²SCAN is typically 20 to 30% too narrow, by our tests.", "With spin–orbit coupling a gap in r²SCAN is usually too narrow, so it needn't be nearer the real one than the gap without."], "caution": "The crystal's structure or ground state is in some doubt; see the notes after the results.", "structure": {"cell": {"a": 6.646, "b": 11.925, "c": 11.557, "beta": 113.13}, "sites": [["Re", "4e", 0.029, 0.1391, 0.4358], ["Re", "4e", 0.0271, 0.0696, 0.649], ["Re", "4e", 0.298, 0.5189, 0.0604], ["Se", "4e", 0.2364, 0.7175, 0.9798], ["Se", "4e", 0.2756, 0.0532, 0.3392], ["Se", "4e", 0.2873, 0.585, 0.2646], ["Se", "4e", 0.3437, 0.1793, 0.6423], ["Br", "4e", 0.0848, 0.1542, 0.8705]], "relaxed_in": "r²SCAN", "starting_structure": "a measured one from the Crystallography Open Database"}, "values": {"filled_shells": {"Re 5d": {"electrons_per_atom": 5.6, "centre_eV": -2.97, "lower_mark_eV": -5.6, "upper_mark_eV": -0.7}, "Se 4p": {"electrons_per_atom": 4.3, "centre_eV": -2.84, "lower_mark_eV": -5.5, "upper_mark_eV": -0.7}, "Br 4p": {"electrons_per_atom": 5.3, "centre_eV": -2.94, "lower_mark_eV": -4.9, "upper_mark_eV": -0.9}}, "shares_within_0.3_eV_of_the_valence_band_top_percent": {"Re 5d": 57, "Se 4p": 37, "Br 4p": 2, "the rest": 4}, "shares_within_0.3_eV_of_the_conduction_band_bottom_percent": {"Re 5d": 74, "Se 4p": 15, "Br 4p": 3, "the rest": 8}, "shares_of_the_highest_filled_state_percent": {"Re 5d": 47, "Se 4p": 45, "Br 4p": 4, "the rest": 3}, "shares_of_the_lowest_empty_state_percent": {"Re 5d": 72, "Se 4p": 18, "Br 4p": 2, "the rest": 7}}, "ground_state": {"method": "r²SCAN", "program": "our DFT code", "energy_above_hull_meV_per_atom": 0, "magnetic_order": "none"}, "notes_on_the_results": {"notes": ["The remaining notes are on the crystal's structure and ground state.", "Its volume ends 7% larger than in the measured structure from which it began, which is beyond the usual error.", "Learned potentials relaxed some other structures of this formula and put them higher, and DFT didn't calculate them, so one may still be lower.", "The ground state's band edges weren't searched for again with spin–orbit coupling, so its gap with that may be too wide."]}, "run_times": {"this_property": ["Our DFT code, r²SCAN single point with density of states (32 atoms, 36 k-points, 270-point k-mesh for the density of states): 3.9 min on 16 vCPUs (AMD EPYC)."]}}